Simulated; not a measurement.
{"formula": "WBe12", "space_group": "I4/mmm", "property": "optical response and colour of a metal", "method": {"name": "r²SCAN", "program": "dft", "known_error": "In our tests on 21 metals, its reflectance near 633 nm missed the measured one by 4 percentage points in the median, but by 19 to 28 in copper, TiN and AuAl₂, and in an earlier test by 38 in VN."}, "notes": ["The spectrum is that of independent particles, without local fields or spin–orbit coupling. The free electrons' damping isn't calculated, but taken as 0.1 eV. The transitions between bands are smeared by 0.1 eV, and their lifetimes, which would smooth peaks and dips, are left out.", "A reflectance is a flat surface's at normal incidence, and the colour is that of its mirror reflection in daylight. They and ε are means over polarisations. The film is free-standing and has that mean ε, and the sunlight is AM1.5G. The sphere is far smaller than the wavelength, and a value for a range is a mean over photon energy. The dip is the lowest clear local minimum from 390 to 750 nm, and its place is only rough.", "The lowest plasmon is taken as the first energy at which ε₁ rises through zero with an ε₂ under 2, or under 5 if that zero is sharp. The strongest peak of energy loss can lie far higher. Over 8 eV ε₁ often grazes zero, so the plasmon can be many eV wide, and another zero could have counted. Its energy hasn't been tested against measurement."], "structure": {"cell": {"a": 7.197, "c": 4.193}, "sites": [["W", "2a", 0, 0, 0], ["Be", "8f", 0.25, 0.25, 0.25], ["Be", "8i", 0.3508, 0, 0], ["Be", "8j", 0.2897, 0.5, 0]], "relaxed_in": "r²SCAN", "starting_structure": "a calculated one from the Materials Project"}, "values": {"unscreened_plasma_energy_of_free_electrons_eV": 4.16, "least_unscreened_plasma_energy_over_polarisations_eV": 3.68, "polarisation_of_plasmon_and_onset": "along c", "lowest_plasmon_eV": 20.61, "interband_onset_eV": null, "reflectance_percent": {"450 nm": 41, "550 nm": 44, "633 nm": 59, "650 nm": 60}, "permittivity_at_633_nm": {"ε1": -6.2, "ε2": 15}, "dip_in_reflectance": {"wavelength_nm": 500, "reflectance_percent": 36}, "interband_ε2": {"0.5 eV": 49, "0.75 eV": 55, "1 eV": 38, "1.25 eV": 32, "1.5 eV": 30, "2 eV": 14, "3 eV": 15, "5 eV": 12}, "plasmonic_quality_−ε1/ε2_at_633_nm": 0.4, "colour_CIELAB": {"L*": 73, "a*": 12, "b*": 7, "C*": 14}, "sunlight_absorbed_by_an_opaque_piece_percent": 43, "daylight_through_a_10_nm_film_percent": 37, "width_of_hyperbolic_range_eV": 0.0, "absorption_of_a_small_sphere_in_water_um2_per_um3": {"400 to 700 nm": 16, "700 to 1350 nm": 4.7}, "mean_interband_ε2_from_800_to_2500_nm": 41}, "ground_state": {"method": "r²SCAN", "program": "dft", "energy_above_hull_meV_per_atom": 0, "magnetic_order": "none"}, "notes_on_the_results": {"notes": ["The free electrons' plasma energy is 4.16 eV (3.7 across c and 5.0 along c). The plasmon is given for light polarised along c, where the crystal conducts best. That polarisation's ε₁ first rises through zero at 2.32 eV, but with an ε₂ of 12 that is too damped to count as a plasmon. The lowest zero that is sharp, or has little loss, is the plasmon at 20.61 eV.", "Up to 8 eV, the mean ε₂ of the transitions between bands has local peaks of 61 at 0.6 eV, 16 at 3.2 eV and 16 at 4.6 eV. For light polarised along c, the ε₂ of the transitions between bands is already over 1 at 0.3 eV, the lowest energy that is looked at, so no onset is given. A clear window, in which it stays under 1 just above the plasmon, is looked for only where the plasmon lies under 5 eV.", "At 633 nm, depending on the polarisation, it reflects 56% across c and 63% along c, a contrast of 7 points.", "Between 0.5 and 5 eV, a small sphere of it in water absorbs with its most prominent peak at 2.28 eV, where its cross-section for each volume is 22 μm² per μm³ and ε is −0.04 + 9.0i for the polarisation that absorbs most. By 5 eV that cross-section has risen further, to 44. The sphere's plasmon needs ε₁ near −3.5 and a small ε₂.", "From 2.95 eV to 3.48 eV, ε₁ is negative for one polarisation and positive for another, and that is the widest of several such stretches. But to count as hyperbolic it has to be larger in size than ε₂ in both, and no such range is 0.05 eV wide. Within that stretch it comes nearest at 3.36 eV, where ε is 3.9 + 15i across c and −0.67 + 14i along c."]}, "run_times": {"this_property": ["r²SCAN single point with independent-particle optics (13 atoms, 648 k-points, 45 empty bands): 3.6 min on 4 vCPUs (AMD EPYC)."]}}